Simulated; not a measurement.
{"series": "Splitting the dimer of BZ3, in the gas", "what_changes": "the ligand Z", "about": "These values are gathered from the members' own records, and the series may have further members that aren't given here. A pair of members is compared in the methods that have both. The methods disagree on it if two put it in opposite orders, each by more than any stated margin, and it's otherwise too close to tell if one is within that margin. Signs are counted likewise. A percentage is null where the mean size is within the margin. Agreement between methods doesn't show that they're right.", "quantities": [{"quantity": "the reaction's enthalpy at 298 K, in kJ/mol", "methods_and_checks": ["Single points, in Gaussian bases, on PBE0-D3(BJ) structures, with shared vibrational and spin–orbit terms. CCSD(T) is in a triple-zeta basis, with MP2's correction to quadruple zeta. A member may never have been made. The check that follows covers only the members that are marked as within it. On 20 measured enthalpies of splitting dimers (halides of Li, Na, K, Al, Ga, In, Sn and Fe, and Al2Me6), ωB97M-V is off by a mean of 5 kJ/mol (3.1%), and passes the marks that were set beforehand."], "members": [{"member": "BH3 (Z = H)", "note": "The dimer is bridged by 2 H.", "ωB97M-V": 165.6, "PBE0-D3(BJ)": 191.4, "r²SCAN-D4": 186.9, "ωB97M(2)": 167.3, "CCSD(T)": 160.9}, {"member": "BMe3 (Z = Me)", "note": "The lowest dimer found is a loose pair, with no bonded bridge.", "ωB97M-V": 7.2, "PBE0-D3(BJ)": 7.8, "r²SCAN-D4": 6.7, "ωB97M(2)": 5.6, "CCSD(T)": 7.3}, {"member": "BEt3 (Z = Et)", "note": "The lowest dimer found is a loose pair, with no bonded bridge.", "ωB97M-V": 20.1, "PBE0-D3(BJ)": 18.7, "r²SCAN-D4": 16.7, "ωB97M(2)": 16.6, "CCSD(T)": 18.6}, {"member": "B(nPr)3 (Z = nPr, propyl)", "note": "The lowest dimer found is a loose pair, with no bonded bridge.", "ωB97M-V": 37.7, "PBE0-D3(BJ)": 36.2, "r²SCAN-D4": 34.6, "ωB97M(2)": 33.3}, {"member": "B(iPr)3 (Z = iPr, isopropyl)", "note": "The lowest dimer found is a loose pair, with no bonded bridge.", "ωB97M-V": 15.1, "PBE0-D3(BJ)": 14.3, "r²SCAN-D4": 12.8, "ωB97M(2)": 12.2}, {"member": "B(iBu)3 (Z = iBu, isobutyl)", "note": "The lowest dimer found is a loose pair, with no bonded bridge.", "ωB97M-V": 32.1, "PBE0-D3(BJ)": 28.8, "r²SCAN-D4": 26.0, "ωB97M(2)": 26.5}, {"member": "B(tBu)3 (Z = tBu, tert-butyl)", "note": "The lowest dimer found is a loose pair, with no bonded bridge.", "ωB97M-V": 20.8, "PBE0-D3(BJ)": 19.6, "r²SCAN-D4": 15.6, "ωB97M(2)": 16.7}, {"member": "B(CF3)3 (Z = CF3, trifluoromethyl)", "note": "The lowest dimer found is a loose pair, with no bonded bridge. By the learned potential, [B(CF3)3]2 has a rearranged form, with 1 C–F bond broken, that is about 141 kJ/mol lower. The values are for the intact form.", "ωB97M-V": 28.6, "PBE0-D3(BJ)": 14.7, "r²SCAN-D4": 28.3, "ωB97M(2)": 26.5}, {"member": "B(vinyl)3 (Z = vinyl, vinyl)", "note": "The lowest dimer found is a loose pair, with no bonded bridge.", "ωB97M-V": 18.5, "PBE0-D3(BJ)": 16.8, "r²SCAN-D4": 16.9, "ωB97M(2)": 15.3, "CCSD(T)": 16.0}, {"member": "BPh3 (Z = Ph)", "note": "The lowest dimer found is a loose pair, with no bonded bridge.", "ωB97M-V": 59.4, "PBE0-D3(BJ)": 56.3, "r²SCAN-D4": 50.6, "ωB97M(2)": 57.5}, {"member": "B(SiH3)3 (Z = SiH3, silyl)", "note": "The dimer is bridged by 1 SiH3.", "ωB97M-V": 224.9, "PBE0-D3(BJ)": 255.4, "r²SCAN-D4": 232.5, "ωB97M(2)": 223.4, "CCSD(T)": 210.0}, {"member": "B(SiMe3)3 (Z = SiMe3, trimethylsilyl)", "note": "The lowest dimer found is only partly bridged, by contacts that are longer than usual bonds. By the learned potential, [B(SiMe3)3]2 has a rearranged form, with 2 C–Si bonds broken and 1 Si–Si bond formed, that is about 11 kJ/mol lower. The values are for the intact form.", "ωB97M-V": 51.4, "PBE0-D3(BJ)": 65.1, "r²SCAN-D4": 53.3, "ωB97M(2)": 47.2}, {"member": "BF3 (Z = F)", "note": "The lowest dimer found is a loose pair, with no bonded bridge.", "ωB97M-V": 4.9, "PBE0-D3(BJ)": 2.9, "r²SCAN-D4": 6.5, "ωB97M(2)": 4.4, "CCSD(T)": 4.6}, {"member": "BCl3 (Z = Cl)", "note": "The lowest dimer found is a loose pair, with no bonded bridge.", "ωB97M-V": 8.8, "PBE0-D3(BJ)": 8.1, "r²SCAN-D4": 7.3, "ωB97M(2)": 7.3, "CCSD(T)": 7.2}, {"member": "BBr3 (Z = Br)", "note": "The lowest dimer found is a loose pair, with no bonded bridge.", "ωB97M-V": 10.4, "PBE0-D3(BJ)": 10.9, "r²SCAN-D4": 7.6, "ωB97M(2)": 9.4, "CCSD(T)": 11.2}, {"member": "B(NCO)3 (Z = NCO, isocyanato)", "note": "The lowest dimer found is a loose pair, with no bonded bridge.", "ωB97M-V": 16.8, "PBE0-D3(BJ)": 16.3, "r²SCAN-D4": 19.8, "ωB97M(2)": 17.2, "CCSD(T)": 19.6}, {"member": "B(NH2)3 (Z = NH2, amido)", "note": "The lowest dimer found is a loose pair, with no bonded bridge.", "ωB97M-V": 14.0, "PBE0-D3(BJ)": 16.9, "r²SCAN-D4": 16.1, "ωB97M(2)": 14.2, "CCSD(T)": 15.4}, {"member": "B(NHMe)3 (Z = NHMe, methylamido)", "note": "The lowest dimer found is a loose pair, with no bonded bridge.", "ωB97M-V": 17.3, "PBE0-D3(BJ)": 16.6, "r²SCAN-D4": 17.2, "ωB97M(2)": 15.1, "CCSD(T)": 17.3}, {"member": "B(NHtBu)3 (Z = NHtBu, tert-butylamido)", "note": "The lowest dimer found is a loose pair, with no bonded bridge. By the learned potential, [B(NHtBu)3]2 has a rearranged form, with 2 C–H bonds broken and 2 C–N bonds broken and 2 C–N bonds formed and 2 C–H bonds formed, that is about 10 kJ/mol lower. The values are for the intact form.", "ωB97M-V": 35.7, "PBE0-D3(BJ)": 30.4, "r²SCAN-D4": 29.2, "ωB97M(2)": 27.6}, {"member": "B(NEtMe)3 (Z = NEtMe, ethylmethylamido)", "note": "The lowest dimer found is a loose pair, with no bonded bridge. By the learned potential, [B(NEtMe)3]2 has a rearranged form, with 2 C–H bonds broken and 2 C–N bonds broken and 2 C–C bonds formed and 2 N–H bonds formed, that is about 16 kJ/mol lower. The values are for the intact form.", "ωB97M-V": 31.1, "PBE0-D3(BJ)": 26.3, "r²SCAN-D4": 25.8, "ωB97M(2)": 25.9}, {"member": "B(NEt2)3 (Z = NEt2, diethylamido)", "note": "The lowest dimer found is a loose pair, with no bonded bridge.", "ωB97M-V": 35.7, "PBE0-D3(BJ)": 29.3, "r²SCAN-D4": 26.9, "ωB97M(2)": 28.1}, {"member": "B(OH)3 (Z = OH, hydroxo)", "note": "The lowest dimer found is a loose pair, with no bonded bridge.", "ωB97M-V": 40.0, "PBE0-D3(BJ)": 42.3, "r²SCAN-D4": 42.1, "ωB97M(2)": 39.5, "CCSD(T)": 40.4}, {"member": "B(OMe)3 (Z = OMe, methoxo)", "note": "The lowest dimer found is a loose pair, with no bonded bridge.", "ωB97M-V": 25.1, "PBE0-D3(BJ)": 21.8, "r²SCAN-D4": 23.3, "ωB97M(2)": 22.6, "CCSD(T)": 24.8}, {"member": "B(OEt)3 (Z = OEt, ethoxo)", "note": "The lowest dimer found is a loose pair, with no bonded bridge.", "ωB97M-V": 31.8, "PBE0-D3(BJ)": 27.8, "r²SCAN-D4": 29.0, "ωB97M(2)": 28.3}, {"member": "B(OiPr)3 (Z = OiPr, isopropoxo)", "note": "The lowest dimer found is a loose pair, with no bonded bridge.", "ωB97M-V": 33.2, "PBE0-D3(BJ)": 29.0, "r²SCAN-D4": 27.5, "ωB97M(2)": 27.7}, {"member": "B(OtBu)3 (Z = OtBu, tert-butoxo)", "note": "The lowest dimer found is a loose pair, with no bonded bridge.", "ωB97M-V": 30.1, "PBE0-D3(BJ)": 26.8, "r²SCAN-D4": 23.7, "ωB97M(2)": 24.7}, {"member": "B(OSiMe3)3 (Z = OSiMe3, trimethylsiloxo)", "note": "The lowest dimer found is a loose pair, with no bonded bridge.", "ωB97M-V": 36.1, "PBE0-D3(BJ)": 37.9, "r²SCAN-D4": 31.3, "ωB97M(2)": 27.5}, {"member": "B(SH)3 (Z = SH, sulfanyl)", "note": "The lowest dimer found is a loose pair, with no bonded bridge.", "ωB97M-V": 14.1, "PBE0-D3(BJ)": 15.5, "r²SCAN-D4": 11.2, "ωB97M(2)": 12.0, "CCSD(T)": 12.4}, {"member": "B(SMe)3 (Z = SMe, methanethiolato)", "note": "The lowest dimer found is a loose pair, with no bonded bridge.", "ωB97M-V": 36.3, "PBE0-D3(BJ)": 37.2, "r²SCAN-D4": 29.3, "ωB97M(2)": 32.9, "CCSD(T)": 33.1}], "agreement": {"margin": 4.0, "all methods": {"on_each_member's_sign": {"agree": 28, "disagree": 0, "too_close_to_tell": 1}, "on_each_pair's_order": {"agree": 299, "disagree": 4, "too_close_to_tell": 103}}, "PBE0-D3(BJ) against ωB97M-V": {"on_each_member's_sign": {"agree": 28, "disagree": 0, "too_close_to_tell": 1}, "on_each_pair's_order": {"agree": 321, "disagree": 2, "too_close_to_tell": 83}, "mean_difference": 0.631, "mean_absolute_difference_as_percent_of_the_mean_size": 12.9, "mean_absolute_difference_in_changes_between_members_as_percent_of_their_mean_size": 21.9}, "r²SCAN-D4 against ωB97M-V": {"on_each_member's_sign": {"agree": 29, "disagree": 0}, "on_each_pair's_order": {"agree": 316, "disagree": 0, "too_close_to_tell": 90}, "mean_difference": -1.66, "mean_absolute_difference_as_percent_of_the_mean_size": 11.5, "mean_absolute_difference_in_changes_between_members_as_percent_of_their_mean_size": 16.0}, "ωB97M(2) against ωB97M-V": {"on_each_member's_sign": {"agree": 29, "disagree": 0}, "on_each_pair's_order": {"agree": 323, "disagree": 0, "too_close_to_tell": 83}, "mean_difference": -3.11, "mean_absolute_difference_as_percent_of_the_mean_size": 8.6, "mean_absolute_difference_in_changes_between_members_as_percent_of_their_mean_size": 8.0}, "CCSD(T) against ωB97M-V": {"on_each_member's_sign": {"agree": 15, "disagree": 0}, "on_each_pair's_order": {"agree": 83, "disagree": 0, "too_close_to_tell": 22}, "mean_difference": -1.68, "mean_absolute_difference_as_percent_of_the_mean_size": 5.8, "mean_absolute_difference_in_changes_between_members_as_percent_of_their_mean_size": 7.2}}}]}